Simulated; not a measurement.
{"formula": "Sr3SnSe4", "space_group": "P4/mmm", "property": "Mössbauer parameters", "of": {"nucleus": "119Sn"}, "method": {"name": "r²SCAN+rVV10", "program": "dft", "known_error": "In our tests its isomer shifts missed 27 measured ones by 0.12 mm/s on average, and its splittings were typically a quarter off, and too large for tin(II)."}, "notes": ["The parameters are for atoms at rest. Velocities are for the γ ray of 23.87 keV. The splitting has the sign of eQVzz, for the excited level's tabulated quadrupole moment Q of −132 mb (Stone, IAEA, INDC(NDS)-0833, 2021).", "The isomer shift is against CaSnO₃ or SnO₂, from the density at the nucleus by a straight line that is fitted to the measured shifts of 27 sites. How well it ranks similar crystals hasn't been tested.", "Spin–orbit coupling is left out, which can move the gradients at and beside Sn. In our tests it moved some heavy elements' by next to nothing, and Bi's in Bi₂Se₃ by over half."], "caution": "The crystal's structure or ground state is in some doubt; see the notes after the results.", "structure": {"cell": {"a": 4.371, "c": 12.399}, "sites": [["Sr", "1a", 0, 0, 0], ["Sr", "2h", 0.5, 0.5, 0.2531], ["Sn", "1b", 0, 0, 0.5], ["Se", "1c", 0.5, 0.5, 0], ["Se", "1d", 0.5, 0.5, 0.5], ["Se", "2g", 0, 0, 0.2532]], "relaxed_in": "r²SCAN+rVV10", "starting_structure": "a calculated one, made by putting other elements into a structure from the Materials Project or the Crystallography Open Database and relaxing it with the learned potential PET-OMat"}, "values": {"sites": {"Sn": {"isomer_shift_mm_per_s": 3.84, "quadrupole_splitting_mm_per_s": -0.1, "Vzz_1e21_V_per_m2": 1.21, "asymmetry": 0, "Vzz_axis": "along c (towards a neighbouring Se)"}}}, "ground_state": {"method": "r²SCAN+rVV10", "program": "dft", "energy_above_hull_meV_per_atom": 23, "magnetic_order": "none"}, "notes_on_the_results": {"notes": ["By Löwdin's projections, Sn's valence shell holds 1.89 s and 1.63 p electrons, of which the p orbital along the axis of Vzz holds 0.53 electrons, and the two across it 0.55 each on average. These counts move charge from anions to cations, so they compare only between sites with like neighbours, and to about 0.03 electron. In our tests an imbalance of under 0.2 electron followed the gradient poorly. In a few test crystals an s electron was worth about +3.6 mm/s of shift, and a p electron −0.4.", "The remaining notes are on the crystal's structure and ground state.", "At its size, the gap in r²SCAN+rVV10 is typically 20 to 40% too narrow, by our tests, and can be under half the real one."]}, "run_times": {"this_property": ["r²SCAN+rVV10 single point with electric field gradients (8 atoms, 144 k-points): 11 s on 4 vCPUs (AMD EPYC).", "r²SCAN+rVV10 single point (8 atoms, 144 k-points): 15 s on 4 vCPUs (AMD EPYC).", "Together these used 1.7 vCPU-minutes."]}}